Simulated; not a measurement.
{"formula": "Ba2AgO3", "space_group": "Immm", "property": "band gap and magnetic moments under pressure", "method": {"name": "r²SCAN, from cells of slightly less and more volume with the shape and atoms relaxed, at 0 K", "program": "dft", "known_error": "In our tests of r²SCAN on nine mostly stiff crystals without moments, the gap's dE/d ln V was on average 1.0 eV from the measured one and its dE/dP 7 meV per GPa, though a soft crystal's error per GPa can be many times that, and those tests say nothing of a magnet's slopes."}, "notes": ["The remaining notes are on the crystal's structure and ground state.", "r²SCAN can choose the wrong magnetic order, or give one to a crystal that really has none."], "caution": "The crystal's structure or ground state is in some doubt; see the notes after the results.", "values": {"gap_slope_with_pressure_meV_per_GPa": null, "gap_slope_with_log_volume_eV": null, "least_direct_gap_slope_with_log_volume_eV": null, "log_moment_slope_with_log_volume": null, "hydrostatic_bulk_modulus_GPa": null}, "structure": {"cell": {"a": 3.748, "b": 4.305, "c": 13.519}, "sites": [["Ag", "2a", 0, 0, 0], ["Ba", "4i", 0, 0, 0.3527], ["O", "2d", 0.5, 0, 0.5], ["O", "4i", 0, 0, 0.1577]], "relaxed_in": "r²SCAN", "starting_structure": "a calculated one, made by putting other elements into a structure from the Materials Project or the Crystallography Open Database and relaxing it with the learned potential PET-OMat"}, "ground_state": {"method": "r²SCAN", "program": "dft", "energy_above_hull_meV_per_atom": 0, "band_gap_eV": 0.2, "magnetic_order": "antiferromagnetic"}, "notes_on_the_results": {"notes": ["The moments end in another state, even with no strain, so the numbers that follow may be far off, and don't count as results. With 1% less and more volume (steps of 0.01 in ln V), and the shape and atoms relaxed, in the same magnetic order, the pressure changes by +0.85 and −0.81 GPa, which is a bulk modulus of 83.0 GPa. Each 1% of volume changes a by 0.52%, b by 0.26% and c by 0.21%. The r²SCAN gap falls under 0.05 eV, which counts as none, when squeezed and once the atoms are relaxed more tightly and when stretched, so no slope is given. From the squeezed cell to the stretched one, the conduction bands begin −0.079, −0.076 and −0.073 eV above the top of the valence bands. The moments are too weak for a slope, at 0.000 μB per atom. From the squeezed cell to the stretched one, the integral of the spin density's size is 0.000, 0.000 and 0.000 μB per atom.", "The remaining notes are on the crystal's structure and ground state.", "In r²SCAN, a gap as narrow as this crystal's is often half the real one, or less."]}, "run_times": {"this_property": ["r²SCAN relaxation in a fixed cell, 10 runs (12 atoms, 200 k-points, spin-polarised): from 37 s (3 steps) to 3.9 min (4 steps) on 4 vCPUs, summing to 13 min.", "r²SCAN relaxation in a fixed cell, 4 runs (12 atoms, 200 k-points, spin-polarised): from 12 s (1 step) to 16 s (2 steps) on 16 vCPUs (AMD EPYC), summing to 54 s.", "r²SCAN single point with band energies, 3 runs (12 atoms, 108 k-points, bands at 194 k-points): 10 to 16 s each on 16 vCPUs (AMD EPYC), summing to 38 s.", "Together these used 75 vCPU-minutes."]}}